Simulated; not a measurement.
{"series": "Loss of OiPr from In(OiPr)ₙCl₃₋ₙ as a radical, in the gas", "what_changes": "the number of OiPr ligands, n", "about": "These values are gathered from the members' own records, and the series may have further members that aren't given here. A pair of members is compared in the methods that have both. The methods disagree on it if two put it in opposite orders, each by more than any stated margin, and it's otherwise too close to tell if one is within that margin. Signs are counted likewise. A percentage is null where the mean size is within the margin. Agreement between methods doesn't show that they're right.", "quantities": [{"quantity": "the reaction's enthalpy at 298 K, in kJ/mol", "methods_and_checks": ["Single points, in Gaussian bases, on PBE0-D3(BJ) structures, with shared vibrational and spin–orbit terms. CCSD(T) is in a triple-zeta basis, with MP2's correction to quadruple zeta. A member may never have been made. The check that follows covers only the members that are marked as within it. On 36 measured main-group bond enthalpies (nearly all to H, halogens or alkyls, and none of them to Ga or In), ωB97M-V is off by a mean of 10 kJ/mol (3.1%), and passes the marks that were set beforehand."], "members": [{"member": "InCl(OiPr)2", "ωB97M-V": 296.4, "PBE0-D3(BJ)": 274.3, "r²SCAN-D4": 269.9, "ωB97M(2)": 305.0, "CCSD(T)": 306.6}, {"member": "In(OiPr)3", "ωB97M-V": 305.3, "PBE0-D3(BJ)": 280.5, "r²SCAN-D4": 275.1, "ωB97M(2)": 313.7, "CCSD(T)": 316.3}], "agreement": {"margin": 4.0, "all methods": {"on_each_member's_sign": {"agree": 2, "disagree": 0}, "on_each_pair's_order": {"agree": 1, "disagree": 0}}, "PBE0-D3(BJ) against ωB97M-V": {"on_each_member's_sign": {"agree": 2, "disagree": 0}, "on_each_pair's_order": {"agree": 1, "disagree": 0}, "mean_difference": -23.4, "mean_absolute_difference_as_percent_of_the_mean_size": 7.8, "mean_absolute_difference_in_changes_between_members_as_percent_of_their_mean_size": 30.3}, "r²SCAN-D4 against ωB97M-V": {"on_each_member's_sign": {"agree": 2, "disagree": 0}, "on_each_pair's_order": {"agree": 1, "disagree": 0}, "mean_difference": -28.3, "mean_absolute_difference_as_percent_of_the_mean_size": 9.4, "mean_absolute_difference_in_changes_between_members_as_percent_of_their_mean_size": 41.6}, "ωB97M(2) against ωB97M-V": {"on_each_member's_sign": {"agree": 2, "disagree": 0}, "on_each_pair's_order": {"agree": 1, "disagree": 0}, "mean_difference": 8.5, "mean_absolute_difference_as_percent_of_the_mean_size": 2.8, "mean_absolute_difference_in_changes_between_members_as_percent_of_their_mean_size": 2.2}, "CCSD(T) against ωB97M-V": {"on_each_member's_sign": {"agree": 2, "disagree": 0}, "on_each_pair's_order": {"agree": 1, "disagree": 0}, "mean_difference": 10.6, "mean_absolute_difference_as_percent_of_the_mean_size": 3.5, "mean_absolute_difference_in_changes_between_members_as_percent_of_their_mean_size": 9.0}}}, {"quantity": "the length of the bond that breaks, in Å", "methods_and_checks": ["Relaxed in PBE0-D3(BJ), in the DFT code. On 33 measured gas-phase bond lengths, PBE0-D3(BJ) is off by a mean of 0.009 Å (0.5%), and passes the marks that were set beforehand."], "members": [{"member": "InCl(OiPr)2", "PBE0-D3(BJ)": 1.976}, {"member": "In(OiPr)3", "PBE0-D3(BJ)": 1.983}]}]}